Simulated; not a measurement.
{"formula": "Rb2SmAcTe4", "space_group": "P2/m", "property": "effective masses", "method": {"name": "r²SCAN+rVV10 without spin–orbit coupling or phonons, as the bare bands' conductivity masses, averaged over each edge's carriers at 300 K", "program": "Our DFT code and BoltzTraP2 26.3.1", "known_error": "We have no test with 4f electrons in the core, and in our tests against HSE06 with spin–orbit coupling, r²SCAN's mean masses were 8% off for the electrons of 12 semiconductors and 13% off for the holes of nine, which were mostly too light."}, "notes": ["A carrier's mass is the harmonic mean over directions.", "The distance to the next band is the least at one k-point, among the states within 0.1 eV of the edge.", "Spin–orbit coupling on its heavy atoms can change the masses markedly.", "Real 4f levels, which are left out, can lie within the gap, and then take the place of a band edge.", "Coordinates of k are in the reciprocal axes of the conventional cell.", "The remaining notes are on the crystal's structure and ground state.", "Sm is calculated as trivalent, with its 4f electrons held in the core, so their moment and levels are left out. Its PAW file is pslibrary's, regenerated with an added f projector that was set by agreement with VASP.", "Sm's empty 4f level may really lie below the conduction band, and narrow the gap.", "The gap in r²SCAN+rVV10 is typically 20 to 30% too narrow, by our tests.", "With spin–orbit coupling a gap in r²SCAN+rVV10 is usually too narrow, so it needn't be nearer the real one than the gap without.", "The ground state's values with spin–orbit coupling are our DFT code's without it, plus the changes that VASP finds in r²SCAN, since our DFT code can't add it with our PAW files that hold 4f electrons in the core."], "caution": "The crystal's structure or ground state is in some doubt; see the notes after the results.", "values": {"electron_mass_mₑ": 0.55, "electron_masses_by_direction_mₑ": {"along b": 0.47, "at 4° from a": 0.5, "at 4° from the normal to the ab plane": 0.78}, "electron_density_of_states_mass_mₑ": 0.83, "effective_density_of_conduction_states_at_300_K_per_cm3": 1.9e+19, "conduction_bottom_at": "zone-boundary point k = (0.5, 0.5, −0.5)", "distance_to_the_next_conduction_band_eV": 0.05, "hole_mass_mₑ": 0.7, "hole_masses_by_direction_mₑ": {"at 2° from a": 0.49, "along b": 0.55, "at 2° from the normal to the ab plane": 2.4}, "hole_density_of_states_mass_mₑ": 1.1, "effective_density_of_valence_states_at_300_K_per_cm3": 2.9e+19, "valence_top_at": "Γ", "distance_to_the_next_valence_band_eV": 0.0}, "structure": {"cell": {"a": 8.158, "b": 4.7, "c": 8.87, "beta": 107.76}, "sites": [["Rb", "1a", 0, 0, 0], ["Rb", "1e", 0.5, 0.5, 0], ["Sm", "1f", 0, 0.5, 0.5], ["Ac", "1g", 0.5, 0, 0.5], ["Te", "2m", 0.2234, 0, 0.7074], ["Te", "2n", 0.2486, 0.5, 0.286]], "relaxed_in": "r²SCAN+rVV10", "starting_structure": "a calculated one from the Alexandria database"}, "ground_state": {"method": "r²SCAN+rVV10", "program": "our DFT code", "energy_above_hull_meV_per_atom": 11, "magnetic_order_without_4f_moments": "none"}, "notes_on_the_results": {"notes": ["The remaining notes are on the crystal's structure and ground state.", "The ground state's band edges weren't searched for again with spin–orbit coupling, so its gap with that may be too wide."]}, "run_times": {"this_property": ["Our DFT code, r²SCAN+rVV10 single point with band energies, 6 runs (8 atoms, 32 k-points): from 16 s (bands at 255 k-points) to 63 s (bands at 320 k-points) on 16 vCPUs, summing to 3.7 min.", "BoltzTraP2, band interpolation and Boltzmann transport (8 atoms, 6 bands, 812 irreducible k-points): 21 s on 4 vCPUs (AMD EPYC).", "Together these used 61 vCPU-minutes."]}}